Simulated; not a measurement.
{"formula": "AuTe2Cl", "space_group": "Cmcm", "property": "Bader charges", "method": {"name": "r²SCAN+rVV10, with Bader's analysis of the density", "program": "our DFT code", "known_error": "In our tests on over 100 crystals, our DFT code's and VASP's mean charges of an element differed by 0.01 e in the median, and by about 0.3 e at most, in perchlorates, where our DFT code's match a calculation with all the electrons."}, "notes": ["A Bader charge is not an oxidation state: in a salt it's usually smaller, and in an alloy it also counts how the atoms share the space.", "Our own script averages the atoms' charges, and gives any maximum of the density on a bond between two like atoms of a non-metal or metalloid to those atoms.", "Electrons between the atoms, as in an electride, count as an atom's unless the density has a maximum there.", "The values leave out spin–orbit coupling."], "caution": "The crystal's structure or ground state is in some doubt; see the notes after the results.", "structure": {"cell": {"a": 4.046, "b": 11.982, "c": 8.803}, "sites": [["Au", "4c", 0, 0.088, 0.25], ["Te", "8f", 0, 0.3898, 0.551], ["Cl", "4c", 0, 0.8373, 0.25]], "relaxed_in": "r²SCAN+rVV10", "starting_structure": "a measured one from the Crystallography Open Database"}, "values": {"mean_charges_e": {"Au": -0.16, "Te": 0.4, "Cl": -0.65}, "mean_basin_volumes_Å3": {"Au": 23.7, "Te": 28.0, "Cl": 26.9}}, "ground_state": {"method": "r²SCAN+rVV10", "program": "our DFT code", "energy_above_hull_meV_per_atom": 0, "magnetic_order": "none"}, "notes_on_the_results": {"notes": ["The remaining notes are on the crystal's structure and ground state.", "Learned potentials relaxed some other structures of this formula and put them higher, and DFT didn't calculate them, so one may still be lower."]}, "run_times": {"this_property": ["Our DFT code, r²SCAN+rVV10 single point with Bader charges (8 atoms, 432 k-points): 17 s on 16 vCPUs (AMD EPYC)."]}}